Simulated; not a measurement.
{"formula": "EuHf(BO3)2", "space_group": "R-3", "property": "magnetic ground state among collinear orders", "method": {"name": "r²SCAN", "program": "dft", "known_error": "On compounds whose moments are Eu's in our tests, it told rightly whether a magnet has a net moment or is an antiferromagnet in 40 of 65, gave a net moment to 25 of the 51 antiferromagnets, and gave moments to all 6 that have no magnetic order. Its competing phases and elements may have used any of our builds. Put on one zero, their energies agreed within 0.13 meV per atom in nine of ten, but about one magnetic run in fifty ended in another state."}, "notes": ["The moments are spins alone, and a site's is that within a sphere whose radius is about 0.4 of its atom's shortest bond.", "The values with spin–orbit coupling rest on a further run, with no atom moved and the spins started along c. All the others leave it out.", "r²SCAN can make the volume of a compound of divalent Eu 5% too small.", "r²SCAN puts europium's filled 4f states too high, so the real gap may be much wider than r²SCAN's.", "With spin–orbit coupling a gap in r²SCAN is usually too narrow, so it needn't be nearer the real one than the gap without."], "caution": "Some of these results are doubtful; see the notes after them.", "values": {"magnetic_order": "ferromagnetic", "kind_of_order_is_decided_in_this_method": false, "net_moment_μB_per_formula_unit": 7.0, "magnetisation_T": 0.67, "site_moments_μB": {"Eu": 6.79}, "with_spin_orbit": {"sizes_of_spin_moments_μB": {"Eu": 6.76}, "net_spin_moment_μB_per_formula_unit": 6.98}, "without_it_on_the_same_k_points": {"sizes_of_spin_moments_μB": {"Eu": 6.79}, "net_spin_moment_μB_per_formula_unit": 7.0}, "list_of_orders": [{"order": "parallel spins", "energy_meV_per_magnetic_atom": 0}, {"order": "spins opposed in none of the Eu–Eu pairs at 5.03 Å and all at 6.23 Å", "energy_meV_per_magnetic_atom": 0.2}, {"order": "spins opposed in 2/3 of the Eu–Eu pairs at 5.03 Å and 1/3 at 6.23 Å", "energy_meV_per_magnetic_atom": 0.3}, {"order": "spins opposed in 2/3 of the Eu–Eu pairs at 5.03 Å and 2/3 at 6.23 Å", "energy_meV_per_magnetic_atom": 0.4}]}, "structure": {"cell": {"a": 5.032, "c": 16.551}, "sites": [["Eu", "3a", 0, 0, 0], ["Hf", "3b", 0, 0, 0.5], ["B", "6c", 0, 0, 0.2398], ["O", "18f", 0.0363, 0.4263, 0.9077]], "relaxed_in": "r²SCAN", "starting_structure": "a calculated one from the Open Quantum Materials Database"}, "ground_state": {"method": "r²SCAN", "program": "dft", "energy_above_hull_meV_per_atom": 0}, "notes_on_the_results": {"notes": ["By their coarse meshes of k-points, the list's energies can be several meV off.", "The lowest orders that were compared lie within 1 meV per magnetic atom of each other, so in this method the crystal would order only below about 10 K, if at all, unless other pairs of spins couple more strongly.", "The magnetic order is undecided, since the lowest states are too close to rank with confidence. One of them has opposed spins and no net moment, and the values are for another.", "This is the lowest state found from four collinear starts. The list's distances and energies, per Eu, are from rougher runs with fewer k-points, on the structure relaxed from parallel spins. With the full k-points, and relaxed only where that promised a gain, the best other state lies 0.2 meV per Eu higher. The gap depends on the order: in r²SCAN and on the same k-points, another state, with opposed spins and no net moment, has a gap that is 0.06 eV wider."]}}